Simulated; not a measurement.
{"formula": "LaLuO3", "space_group": "Pnma", "property": "barrier to an ion's migration", "of": {"ion": "O", "charge": -2, "mechanism": "vacancy", "path": "the easiest"}, "method": {"name": "HSE06 in a supercell, on paths from nudged elastic bands in the learned potential PET-MAD", "program": "The DFT code, with UPET 0.3.1 and ASE 3.30 for the paths", "known_error": "In our tests on 21 barriers of charged defects in insulators, nearly all of them vacancies, HSE06 missed the measured one by 0.16 eV on average and was too low in 17, where r²SCAN missed by 0.13 eV."}, "notes": ["The barrier is the least energy, above the lowest form of one isolated vacancy, at which the hops that were found join into an endless path. The energy to make the vacancy, its binding to other defects, and zero-point motion are left out.", "The supercell has 80 atoms and repeats every 11.6 Å, with the crystal's lattice held. The vacancy is made by removing O²⁻, against a uniform background charge, so no polaron goes with it. The lattice is r²SCAN's, and HSE06's own could give another barrier. The potential has no notion of charge, so its own energies may be those of another charge.", "The potential's own values come from structures that the learned potential PET-MAD relaxed and DFT didn't. The potential was trained on r²SCAN, and has no notion of charge.", "HSE06 samples the supercell's whole zone with one special k-point.", "Within one search, any second potential only recalculates the energies, with no atom moved, and its figures aren't given here.", "An element's sites are numbered in the order in which the structure lists them.", "Fixed settings of the search for hops, unless a run says otherwise: BFGS relaxes the defect's forms to 0.015 eV/Å or for 150 steps, whichever comes first. A band starts with 5 to 9 images between its ends, and has springs of 1 eV/Å² and the improved tangent. FIRE moves it to 0.3 eV/Å or for 25 steps, and then, with its top image climbing and looser limits for the others, to 0.04 eV/Å or for 80 steps. A band that passes a resting place is split there. A top image that hasn't settled is then moved on its own, by BFGS. A hop is given up if its ends relax to other places, if over 0.12 eV/Å is left on its top image, or if an atom jumps over 2.2 Å between images. In a larger cell BFGS relaxes each form and saddle to 0.01 eV/Å or for 110 steps, with a saddle kept from moving along its band. Any band still running 120 minutes into the search is stopped, and so is any relaxation at 180 minutes.", "Fixed settings of DFT's correction of a hop: it takes up to 10 quasi-Newton steps, which start from the potential's force constants and move no atom over 0.2 Å. They end once the next is predicted to change the energy by under 0.02 eV, or 0.06 after the last that is allowed, and that change is added. A saddle whose first forces reach 0.15 eV/Å (rms) is also tested by a step off it, if any step is left. HSE06 takes its own such steps after the semilocal functional's, from that one's geometry and force constants wherever it has settled the cell.", "The remaining notes are on the crystal's structure and ground state.", "The gap in r²SCAN is typically 20 to 30% too narrow, by our tests."], "caution": "Some of these results are doubtful; see the notes after them.", "structure": {"cell": {"a": 6.009, "b": 8.373, "c": 5.818}, "sites": [["La", "4c", 0.0491, 0.25, 0.4856], ["Lu", "4a", 0, 0, 0], ["O", "4c", 0.4498, 0.25, 0.62], ["O", "8d", 0.1963, 0.5637, 0.6947]], "relaxed_in": "r²SCAN", "starting_structure": "a calculated one from the Materials Project"}, "values": {"barrier_eV": 0.47, "path_crosses_the_crystal": "in the bc plane", "hops_calculated_in_DFT": [{"between": "O1 and O2", "length_Å": 3.05, "saddle_above_the_lowest_form_eV": 0.47}, {"between": "O1 and O2", "length_Å": 3.07, "saddle_above_the_lowest_form_eV": 0.47}, {"between": "O2 and O2", "length_Å": 3.16, "saddle_above_the_lowest_form_eV": 0.5}, {"between": "O2 and O2", "length_Å": 3.07, "direction": "in the ac plane", "saddle_above_the_lowest_form_eV": 0.51}], "energy_above_the_lowest_form_eV": {"O1": 0.0, "O2": 0.04}, "neighbours_of_the_moving_ion": {"at_the_limiting_saddle": "1 Lu at 2.13 Å and 2 La at 2.32 to 2.38 Å", "nearest_other_atom_there": "O at 2.89 Å", "nearest_Lu_there_had_they_not_moved": "1.95 Å", "nearest_Lu_when_it_is_on_its_lattice_site": "2 at 2.21 Å"}, "by_the_learned_potential_alone": {"barrier_without_size_correction_eV": null, "energies_along_the_limiting_hop_without_size_correction_eV": [0.06, 0.46, 0.66, 0.72, 0.83, 0.43, 0.0], "limiting_hop_bows_by_Å": 0.5}}, "ground_state": {"method": "r²SCAN", "program": "dft", "energy_above_hull_meV_per_atom": 0, "magnetic_order": "none"}, "notes_on_the_results": {"notes": ["As the potential relaxes it in this supercell, without DFT, the vacancy is lowest at O2. It is 0.06 eV higher at O1.", "The barrier isn't corrected for the strain between the defect and its periodic copies, which is often worth 0.1 eV. The potential's correction, from a cell of 320 atoms (16.7 Å), wasn't applied, since the potential is too far from HSE06 here. By a sum over point charges, the charge's interaction with its copies makes the barrier too high by about 0.4 eV divided by the static permittivity, which wasn't calculated.", "For comparison, r²SCAN by the DFT code puts the limiting saddle 0.52 eV above the same form of the vacancy, in the same supercell, where HSE06 has 0.47.", "On the vacancy as r²SCAN had relaxed it, HSE06 found forces of 0.13 eV/Å (rms), and took 1 step, which moved atoms by up to 0.06 Å. On the saddle as r²SCAN had relaxed it, HSE06 found forces of 0.11 eV/Å (rms), and took 1 step, which moved atoms by up to 0.08 Å.", "HSE06's barrier was sought only for the easiest path. In the semilocal functional, the easiest path takes 0.52 eV, and joining hops into one network in all three directions takes 0.57 eV, by a calculation that rests partly on structures which only the potential relaxed.", "The potential's own barrier has no value, since the top of a hop that may decide the barrier changes from 0.84 to 0.59 eV between supercells of 80 and 320 atoms. Taken as they stand, its energies give 0.84 eV in this supercell.", "The search follows a limited number of forms and hops, and can miss a lower path. Of 14 candidate hops, 9 were followed to a saddle."]}, "run_times": {"this_property": ["HSE06 single point, 13 runs: from 16 s (20 atoms, 18 k-points) to 88 s (79 atoms, 1 k-point, charged cell) on 16 vCPUs (AMD EPYC), summing to 14 min.", "r²SCAN single point, 17 runs: from 12 s (20 atoms, 18 k-points) to 73 s (79 atoms, 1 k-point, charged cell) on 4 vCPUs, summing to 14 min.", "The learned potential PET-MAD, relaxations and nudged elastic bands for a vacancy's hops (79 atoms, at least 9 paths, minima and saddles relaxed again with 319 atoms): 7.2 min on 16 vCPUs (Intel Xeon).", "The learned potential PET-MAD, finite-difference Hessian to precondition DFT's steps, 6 runs (79 atoms): 76 to 87 s each on 4 vCPUs (AMD EPYC), summing to 8.3 min.", "Together these used 7.2 vCPU-hours."]}}